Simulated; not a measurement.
{"formula": "NiV2O6", "space_group": "P4_2/mnm", "property": "orbital make-up of the electronic states", "method": {"name": "r²SCAN+U (U = 2.4 eV on Ni and 1 eV on V), with Löwdin's projections of the states", "program": "our DFT code", "known_error": "In our tests on eleven compounds of Cr to Ni, VASP's U, which acts on other orbitals than our DFT code's, gave the d states 1 to 9 points more of the valence edge, in one made the lowest empty state another band's, and moved the d states' centre up by up to 0.4 eV and the anion's p down by up to 0.6 in the five where those were compared, while another choice of orbitals often changes a share by 10 to 60% of itself."}, "notes": ["Our DFT code projects the states on free atoms' orbitals, made orthogonal by Löwdin's method, and our own script averages over energy, so counts and shares are approximate.", "A shell's centre is the mean energy of the middle 80% of its filled states, over all its element's atoms, and its marks are the means around their 10% and 90% points. Its count includes its share of the bonds, so a formally empty shell has one too.", "What a shell has below the lowest energy that is counted, as in the 2s bands of N, O and F, is left out, so its count can be short.", "Energies are from the valence-band top, and states are counted down to −12 eV. A shell may have gaps between its marks, so its centre is a mean and needn't be a level. Weight in a distant band can pull a mark far out, and the centre too.", "The U lowers the filled states of the shell that it acts on and raises the empty ones, so these figures depend on its size.", "The shares of the highest filled and the lowest empty state are means over any states that are degenerate with them. Those within 0.3 eV can differ, since a flatter band nearby can outweigh that state.", "The rest of the states lies in shells that aren't named, such as most elements' outer s, or in no orbital, as between the atoms. Most metals' empty p shells aren't projected on, so their neighbours' counts and shares take in part of that weight.", "The remaining notes are on the crystal's structure and ground state.", "In our tests on oxides of divalent Mn or Ni, the gap in r²SCAN with a U was mostly too narrow, by up to 1.8 eV.", "r²SCAN+U can choose the wrong magnetic order, or give one to a crystal that really has none."], "caution": "The crystal's structure or ground state is in some doubt; see the notes after the results.", "values": {"filled_shells": {"Ni 3d": {"electrons_per_atom": 8.1, "centre_eV": -2.77, "lower_mark_eV": -5.5, "upper_mark_eV": -0.8}, "V 3d": {"electrons_per_atom": 2.8, "centre_eV": -4.07, "lower_mark_eV": -5.9, "upper_mark_eV": -1.4}, "O 2p": {"electrons_per_atom": 4.8, "centre_eV": -3.18, "lower_mark_eV": -5.7, "upper_mark_eV": -0.7}}, "shares_within_0.3_eV_of_the_valence_band_top_percent": {"O 2p": 77, "Ni 3d": 17, "V 3d": 5, "the rest": 2}, "shares_within_0.3_eV_of_the_conduction_band_bottom_percent": {"V 3d": 86, "O 2p": 11, "Ni 3d": 2, "the rest": 1}, "shares_of_the_highest_filled_state_percent": {"O 2p": 90, "Ni 3d": 6, "V 3d": 3}, "shares_of_the_lowest_empty_state_percent": {"V 3d": 92, "O 2p": 8}}, "structure": {"cell": {"a": 4.558, "c": 8.483}, "sites": [["Ni", "2a", 0, 0, 0], ["V", "4e", 0, 0, 0.3286], ["O", "4f", 0.315, 0.315, 0], ["O", "8j", 0.2956, 0.2956, 0.3191]], "relaxed_in": "r²SCAN+U (U = 2.4 eV on Ni and 1 eV on V)", "starting_structure": "a calculated one from the Open Quantum Materials Database"}, "ground_state": {"method": "r²SCAN+U", "program": "our DFT code", "energy_above_hull_meV_per_atom": 95, "magnetic_order": "antiferromagnetic"}, "notes_on_the_results": {"notes": ["The remaining notes are on the crystal's structure and ground state.", "Another structure of this formula, a measured one (COD 2002496) in space group P-1, lies 94 meV per atom below the crystal."]}, "run_times": {"this_property": ["Our DFT code, r²SCAN+U single point with density of states (36 atoms, 112 k-points, 504-point k-mesh for the density of states, spin-polarised): 11 min on 16 vCPUs (Intel Xeon)."]}}